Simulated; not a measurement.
{"formula": "BaSm2ZnO5", "space_group": "Pnma", "property": "the electronic and static permittivities, Born charges and optical vibrations at Γ", "method": {"name": "the dielectric response, starting from the crystal as relaxed in RPBE", "program": "our DFT code", "run_in": "RPBE", "as_run": ["Our DFT code calculated the response to a field and the vibrations at Γ by perturbation theory in RPBE, for the relaxed crystal."], "by_quantity": ["birefringence: RPBE, of the electrons alone, at long wavelengths; in size", "refractive index: RPBE, of the electrons alone, at long wavelengths"], "in_general": "Perturbation theory gives the electronic permittivity and, except in most magnets, the Born charges. Where it can't take the ground state's functional, another stands in. Harmonic vibrations give the ions' part. Against measurements, r²SCAN's electronic permittivity was typically 5% off (HSE06's 2%), at worst 31% high or 66% low, and the top frequency 3%. Across 120 crystals, r²SCAN's static permittivity was typically 4% off below 20, and 21% above. Our DFT code gives the electrons' response and force constants. A repeat uses VASP. Our own scripts take slopes where runs give only forces or Berry phases, impose symmetry and sum rules, find the modes, and apply Gonze and Lee's formulas.", "caveats": ["Our PAW files hold the 4f electrons of Sm in the core, as those of a trivalent ion, so its 4f moments and levels are left out unless a method treats that shell by name."]}, "notes": ["Our DFT code calculated the response to a field and the vibrations at Γ by perturbation theory in RPBE, for the relaxed crystal."], "values": {"electronic_permittivity": 4.6, "static_permittivity": 33.0, "refractive_index": 2.146, "birefringence": 0.033, "lowest_optical_vibration_at_Γ_in_cm⁻¹": 26, "highest_vibration_at_Γ_without_the_longitudinal_shift_in_cm⁻¹": 541, "highest_vibration_at_Γ_with_the_longitudinal_shift_in_cm⁻¹": 542}, "structure": {"cell": {"a": 12.771, "b": 5.902, "c": 7.364}, "sites": [["Ba", "4c", 0.0999, 0.25, 0.0765], ["Sm", "4c", 0.2081, 0.25, 0.6155], ["Sm", "4c", 0.4254, 0.25, 0.898], ["Zn", "4c", 0.3508, 0.25, 0.3073], ["O", "4c", 0.4027, 0.25, 0.5661], ["O", "8d", 0.0667, 0.5047, 0.6638], ["O", "8d", 0.2241, 0.0036, 0.3508]], "relaxed_in": "RPBE", "starting_structure": "a measured one from the Crystallography Open Database"}, "notes_on_the_results": {"notes": ["Electronic permittivity ε∞, with the ions held: 4.66 along a, 4.62 along b and 4.52 along c, with a mean of 4.60. Well below the gap and above the vibrations, the mean gives a refractive index of 2.146, and the birefringence is 0.033.", "Born charges in e, as means over directions, with their range over an element's sites: Ba +2.82, Sm +3.80 to +3.94, Zn +2.14, O −2.58 to −2.50.", "Static permittivity, with the ions free and the cell held: 28.5 along a, 44.2 along b and 26.3 along c, with a mean of 33.0. Of the 28.4 that the ions add to the mean, 5.84 comes from the vibration at 47 cm⁻¹ (kinetic energy 73% O and 21% Ba), 3.07 from that at 171 cm⁻¹ (86% O) and 2.66 from that at 71 cm⁻¹ (75% Ba and 12% Sm). The polar vibrations' mean frequency, weighted by what each adds and taken over inverse squares, is 78 cm⁻¹.", "Optical vibrations at Γ, without the longitudinal shift, run from 26 to 541 cm⁻¹, and number 105. The lowest one's kinetic energy is 43% Sm, 38% O and 14% Ba, and the highest one's 99% O. With the field that a long polar wave brings, the highest frequency in any direction is 542 cm⁻¹."]}, "run_times": {"this_calculation": ["Our DFT code, RPBE DFPT Γ-point phonons, permittivity and Born charges with their ground state (36 atoms, 16 k-points, 72-point k-mesh for the field's response in a reduced basis): 14 min on 16 vCPUs (Intel Xeon)."]}}